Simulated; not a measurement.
{"formula": "CaCdAsH", "space_group": "R-3m", "property": "effective masses", "method": {"name": "r²SCAN without spin–orbit coupling or phonons, as the bare bands' conductivity masses, averaged over each edge's carriers at 300 K", "program": "The DFT code and BoltzTraP2 26.3.1", "known_error": "In our tests against HSE06 with spin–orbit coupling, r²SCAN's mean masses were 8% off for the electrons of 12 semiconductors and 13% off for the holes of nine, which were mostly too light."}, "notes": ["A carrier's mass is the harmonic mean over directions.", "The distance to the next band is the least at one k-point, among the states within 0.1 eV of the edge.", "Spin–orbit coupling splits a degenerate valence top, and can make the holes' density-of-states mass lighter.", "Coordinates of k are in the reciprocal axes of the conventional cell.", "The remaining notes are on the crystal's structure and ground state.", "The gap in r²SCAN is typically 20 to 30% too narrow, by our tests."], "values": {"electron_mass_mₑ": 0.57, "electron_masses_by_direction_mₑ": {"in the ab plane": 0.59, "along c": 0.55}, "electron_density_of_states_mass_mₑ": 1.6, "effective_density_of_conduction_states_at_300_K_per_cm3": 5e+19, "conduction_bottom_at": "zone-boundary point k = (0, 0.5, 1)", "distance_to_the_next_conduction_band_eV": 0.68, "hole_mass_mₑ": 0.41, "hole_masses_by_direction_mₑ": {"in the ab plane": 0.29, "along c": 3.0}, "hole_density_of_states_mass_mₑ": 0.9, "effective_density_of_valence_states_at_300_K_per_cm3": 2.1e+19, "valence_top_at": "Γ", "distance_to_the_next_valence_band_eV": 0.0}, "structure": {"cell": {"a": 4.363, "c": 29.232}, "sites": [["Ca", "3a", 0, 0, 0], ["Ca", "3b", 0, 0, 0.5], ["Cd", "6c", 0, 0, 0.2446], ["As", "6c", 0, 0, 0.3938], ["H", "6c", 0, 0, 0.1797]], "relaxed_in": "r²SCAN", "starting_structure": "a calculated one from the Alexandria database"}, "ground_state": {"method": "r²SCAN", "program": "dft", "energy_above_hull_meV_per_atom": 8, "magnetic_order": "none"}, "notes_on_the_results": {"notes": ["Two bands meet at the valence top, to within 5 meV."]}, "run_times": {"this_property": ["r²SCAN single point with band energies, 3 runs (8 atoms, 64 k-points): from 4 s (bands at 1 k-point) to 16 s (bands at 177 k-points) on 4 vCPUs (Intel Xeon), summing to 32 s.", "r²SCAN single point with band energies, 4 runs (8 atoms, 64 k-points): from 10 s (bands at 229 k-points) to 14 s (bands at 320 k-points) on 16 vCPUs, summing to 47 s.", "BoltzTraP2, band interpolation and Boltzmann transport (8 atoms, 4 bands, 667 irreducible k-points): 29 s on 4 vCPUs (Intel Xeon).", "Together these used 17 vCPU-minutes."]}}